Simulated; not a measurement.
{"formula": "C15H10F3N5O2", "space_group": "P-1", "property": "Bader charges", "method": {"name": "r²SCAN+rVV10, with Bader's analysis of the density", "program": "our DFT code", "known_error": "In our tests on over 100 crystals, our DFT code's and VASP's mean charges of an element differed by 0.01 e in the median, and by about 0.3 e at most, in perchlorates, where our DFT code's match a calculation with all the electrons."}, "notes": ["Sites are numbered by element in the order of the structure's list, and are given only where an element's atoms differ by 0.05 e or more.", "A Bader charge is not an oxidation state: in a salt it's usually smaller, and in an alloy it also counts how the atoms share the space.", "Our own script averages the atoms' charges, and gives any maximum of the density on a bond between two like atoms of a non-metal or metalloid to those atoms."], "caution": "The crystal's structure or ground state is in some doubt; see the notes after the results.", "values": {"mean_charges_e": {"C": 0.35, "H": 0.17, "O": -0.51, "N": -0.77, "F": -0.68}, "charges_of_unlike_sites_e": {"C1": 0.01, "C2": 0.04, "C3": -0.02, "C4": -0.02, "C5": 0.61, "C6": 0.3, "C7": 0.31, "C8": -0.03, "C9": -0.02, "C10": 0.42, "C11": -0.01, "C12": 1.16, "C13": 0.02, "C14": 1.86, "C15": 0.55, "H1": 0.11, "H2": 0.13, "H3": 0.06, "H4": 0.08, "H5": 0.07, "H6": 0.12, "H7": 0.08, "H8": 0.07, "H9": 0.51, "H10": 0.51, "N1": 0.32, "N2": -0.88, "N3": -1.29, "N4": -0.69, "N5": -1.32}, "mean_basin_volumes_Å3": {"C": 9.5, "H": 5.6, "O": 16.2, "N": 12.7, "F": 14.9}}, "structure": {"cell": {"a": 5.843, "b": 8.471, "c": 14.524, "alpha": 82.05, "beta": 79.39, "gamma": 83.01}, "sites": [["C", "2i", 0.0143, 0.1431, 0.155], ["C", "2i", 0.0376, 0.9768, 0.1675], ["C", "2i", 0.038, 0.7158, 0.5273], ["C", "2i", 0.0733, 0.9323, 0.6139], ["C", "2i", 0.1058, 0.0983, 0.8776], ["C", "2i", 0.1542, 0.774, 0.8941], ["C", "2i", 0.1638, 0.0677, 0.3486], ["C", "2i", 0.1971, 0.2847, 0.433], ["C", "2i", 0.1732, 0.8227, 0.5517], ["C", "2i", 0.2042, 0.8846, 0.2221], ["C", "2i", 0.2992, 0.1762, 0.3702], ["C", "2i", 0.3047, 0.8592, 0.9319], ["C", "2i", 0.3292, 0.7355, 0.2135], ["C", "2i", 0.3635, 0.4201, 0.6878], ["C", "2i", 0.4715, 0.7175, 0.2827], ["H", "2i", 0.0883, 0.2283, 0.8742], ["H", "2i", 0.1248, 0.2121, 0.1824], ["H", "2i", 0.1162, 0.6338, 0.4765], ["H", "2i", 0.1747, 0.0209, 0.63], ["H", "2i", 0.3027, 0.3676, 0.4518], ["H", "2i", 0.321, 0.6539, 0.1638], ["H", "2i", 0.3549, 0.8248, 0.5187], ["H", "2i", 0.4829, 0.1729, 0.3395], ["H", "2i", 0.4362, 0.1377, 0.9915], ["H", "2i", 0.5185, 0.6726, 0.9822], ["O", "2i", -0.0028, 0.463, 0.1083], ["O", "2i", 0.3423, 0.5269, 0.9335], ["N", "2i", 0.1659, 0.6027, 0.9072], ["N", "2i", 0.2763, 0.9431, 0.2943], ["N", "2i", 0.2663, 0.0215, 0.925], ["N", "2i", 0.4407, 0.8422, 0.3315], ["N", "2i", 0.4789, 0.7925, 0.9759], ["F", "2i", 0.1376, 0.3904, 0.7104], ["F", "2i", 0.3853, 0.5513, 0.7269], ["F", "2i", 0.4051, 0.4586, 0.5933]], "relaxed_in": "r²SCAN+rVV10", "starting_structure": "a measured one from the Crystallography Open Database"}, "ground_state": {"method": "r²SCAN+rVV10", "program": "our DFT code", "energy_above_hull_meV_per_atom": 368, "magnetic_order": "none"}, "notes_on_the_results": {"notes": ["The basins leave out 3% of the cell, where the density is under 0.001 electrons per bohr³.", "The remaining notes are on the crystal's structure and ground state.", "Its volume ends 6% smaller than in the measured structure from which it began. The calculation leaves out thermal and zero-point expansion.", "In our tests on crystals of molecules, so narrow a gap in r²SCAN+rVV10 was typically 25 to 40% narrower than HSE06's, which may itself be too narrow."]}, "run_times": {"this_property": ["Our DFT code, r²SCAN+rVV10 single point with Bader charges (70 atoms, 60 k-points): 2.4 min on 16 vCPUs (Intel Xeon)."]}}